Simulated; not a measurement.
{"material": "amorphous Al₄₇Lu₂₄Hf₁₇Sc₁₂ oxide", "family": "amorphous high-κ oxides", "design": {"base": "Al", "second": "Hf", "second_percent": 17, "third": "Lu", "third_percent": 24, "fourth": "Sc", "fourth_percent": 12, "nitrogen": 0}, "nominal_atomic_percent": {"Al": 18.18, "Hf": 6.58, "Lu": 9.28, "O": 61.32, "Sc": 4.64}, "method": "One cell of this glass, which learned potentials quenched from the melt and DFT then relaxed. One cell's values scatter about the glass's. Springs kept the hot anions from pairing. So fast a quench leaves more disorder than a real glass has, and the composition may really crystallise or unmix. VASP then calculated the cells in r²SCAN+rVV10 at one k-point, without spin. A cell counts as relaxed if no force is over 0.15 eV/Å. A learned potential proposes how the ions follow a strain or a field, and directions in which it slides are pinned. That can leave one cell's modulus a fifth too high. The moduli are Voigt's averages, an upper bound. Neighbours are counted within 1.32 times the cation's usual distance to its three nearest anions, and their means are over the cations. The mean bond length averages each kind of bond's median. The formation energy is from the elements' crystals and molecules, whose runs had their own cutoff and k-meshes, with no correction. The electrons' responses are plain r²SCAN's. The spectrum is of independent electrons on a finer mesh, with the empty bands raised by HSE06's shift. Tauc's line is fitted where α is 30,000 to 200,000 per cm, and no gap is given where it ends well below the cells' lowest transitions. The index is at 633 nm, from ε∞ in a finite field, with that spectrum's dispersion.", "check_against_measurements": {"summary": "Against measurements on dense films and bulk glasses of oxides and oxynitrides, this method's mean error, and its root-mean-square error in a change, were: density 1% low and 5% (45 cases); Young's modulus 18% low and 21% (29 cases); index 1% high and 3% (34 cases); dielectric constant κ 3% low and 37% (76 cases); Tauc gap 13% low and 23% (31 cases, and 1 with no value). Over amorphous materials of all sorts, they were 1% high and 2% for 50 bond lengths, and 1% high and 13% for 53 coordination numbers. No formation energy or thermal conductivity was compared.", "properties": {"density": {"bar": "met", "least_change_taken_as_resolved": "12%"}, "Young's modulus": {"bar": "missed, with an error in a change of 21% (23% among films), against a bar of 11% and 64% for predicting no change", "least_change_taken_as_resolved": "26%"}, "refractive index": {"bar": "missed, with an error in a change of 4.1% among films, against a bar of 3.5% and 19% for predicting no change", "least_change_taken_as_resolved": "7%"}, "dielectric constant κ": {"bar": "missed, with an error in a change of 37% (45% among films), against a bar of 15% and 90% for predicting no change", "least_change_taken_as_resolved": "57%"}, "Tauc gap": {"bar": "missed, with an error in a change of 23%, against a bar of 9% and 39% for predicting no change", "least_change_taken_as_resolved": "26%"}, "mean bond length": {"bar": "missed, with an error in a change of 2.7% among films, against a bar of 2% and 22% for predicting no change", "least_change_taken_as_resolved": "4%"}, "mean coordination number": {"bar": "missed, with an error in a change of 13% (15% among films), against a bar of 10% and 69% for predicting no change", "least_change_taken_as_resolved": "17%"}}}, "atoms_in_the_cell": {"Al": 18, "Hf": 7, "Lu": 9, "O": 62, "Sc": 5}, "density_g_per_cm3": 6.331, "youngs_modulus_gpa": 140.763, "mean_coordination": 5.538, "mean_bond_length_angstrom": 2.045, "formation_energy_ev_per_atom": -3.526, "static_dielectric_constant": 15.507, "refractive_index": 1.911, "tauc_gap_ev": 5.757, "bulk_modulus_gpa": 96.498, "shear_modulus_gpa": 55.997, "electronic_dielectric_constant": 3.568, "hse06_gap_between_levels_at_gamma_ev": 5.355, "failures": [], "structure_from_the_learned_potential": {"cubic_cell_side_angstrom": 10.612, "positions_angstrom": {"Al": [[2.553, 2.117, 0.848], [3.65, 3.961, 3.449], [5.626, 7.812, 6.018], [0.751, 5.187, 7.262], [8.386, 5.967, 8.518], [4.837, 9.528, 2.302], [8.024, 3.122, 0.377], [3.904, 3.681, 6.518], [0.201, 4.088, 0.436], [5.906, 4.061, 4.836], [7.184, 0.288, 1.083], [8.094, 4.303, 3.21], [8.63, 8.597, 7.261], [6.574, 1.662, 3.82], [6.245, 0.025, 6.807], [9.501, 9.669, 10.023], [5.644, 5.635, 8.229], [3.474, 9.598, 5.12]], "Hf": [[1.428, 9.492, 1.136], [5.715, 6.813, 2.933], [2.669, 3.914, 9.038], [8.947, 1.369, 5.898], [1.568, 1.939, 6.115], [10.196, 2.108, 8.799], [0.408, 7.007, 9.663]], "Lu": [[0.514, 9.225, 4.164], [1.121, 9.31, 7.279], [6.733, 7.855, 10.309], [4.285, 0.305, 9.632], [0.78, 4.101, 3.679], [9.313, 6.533, 5.244], [5.168, 4.288, 0.416], [3.525, 7.808, 8.914], [9.362, 6.849, 1.755]], "O": [[4.673, 7.312, 4.642], [9.923, 8.706, 8.604], [7.179, 4.894, 7.85], [10.516, 2.413, 4.879], [2.793, 9.759, 8.512], [2.59, 3.103, 2.27], [9.407, 3.606, 10.024], [10.301, 8.538, 0.537], [6.846, 0.749, 5.295], [1.619, 8.191, 2.588], [9.505, 5.316, 3.416], [4.621, 5.182, 2.311], [3.834, 2.595, 10.321], [0.904, 5.104, 9.172], [2.618, 3.119, 4.889], [7.433, 4.146, 1.634], [7.453, 0.481, 2.834], [8.434, 1.518, 0.889], [2.058, 0.06, 5.6], [9.031, 6.4, 10.11], [10.578, 0.809, 7.085], [9.426, 0.058, 4.467], [6.963, 5.307, 4.195], [2.694, 0.369, 0.69], [6.268, 8.845, 3.139], [5.337, 2.888, 3.554], [8.006, 2.759, 4.138], [1.287, 2.818, 10.322], [8.469, 2.271, 7.702], [5.701, 0.968, 8.136], [7.389, 7.91, 5.689], [2.426, 5.489, 3.436], [5.451, 0.064, 1.064], [7.559, 7.554, 8.273], [10.315, 3.187, 1.978], [3.833, 10.159, 3.538], [4.668, 4.168, 8.248], [9.316, 8.075, 3.534], [4.864, 6.895, 7.31], [5.673, 3.056, 6.216], [10.498, 0.45, 9.864], [2.279, 8.275, 5.461], [7.965, 10.203, 7.083], [6.584, 2.973, 10.057], [7.889, 9.678, 0.043], [10.011, 8.443, 6.043], [9.691, 5.909, 7.38], [1.522, 7.302, 7.998], [4.369, 7.845, 1.737], [2.109, 7.814, 10.594], [0.703, 5.591, 5.46], [0.621, 3.298, 7.509], [7.249, 6.926, 1.646], [0.578, 5.735, 1.049], [0.372, 0.033, 2.403], [2.605, 4.974, 7.106], [4.341, 4.805, 5.086], [4.997, 9.496, 6.197], [5.108, 8.953, 9.62], [3.223, 5.242, 10.471], [3.046, 2.359, 7.46], [5.706, 6.047, 9.911]], "Sc": [[7.834, 9.377, 4.191], [2.697, 6.457, 1.578], [2.789, 6.291, 5.311], [9.576, 1.409, 2.695], [6.502, 2.847, 8.084]]}}, "structure_relaxed_by_dft": {"cubic_cell_side_angstrom": 10.589, "positions_angstrom": {"Al": [[2.551, 2.123, 0.873], [3.654, 3.967, 3.458], [5.605, 7.799, 6.015], [0.777, 5.229, 7.287], [8.342, 5.931, 8.518], [4.821, 9.52, 2.281], [8.043, 3.112, 0.371], [3.894, 3.631, 6.5], [0.219, 4.112, 0.377], [5.912, 4.046, 4.851], [7.161, 0.318, 1.045], [8.06, 4.3, 3.216], [8.598, 8.576, 7.241], [6.534, 1.659, 3.822], [6.236, 0.017, 6.79], [9.467, 9.655, 9.994], [5.646, 5.589, 8.169], [3.471, 9.576, 5.101]], "Hf": [[1.389, 9.504, 1.068], [5.697, 6.803, 2.948], [2.684, 3.908, 9.032], [8.922, 1.381, 5.888], [1.557, 1.939, 6.114], [10.205, 2.081, 8.791], [0.359, 6.992, 9.63]], "Lu": [[0.518, 9.233, 4.127], [1.115, 9.28, 7.243], [6.701, 7.836, 10.308], [4.243, 0.287, 9.577], [0.778, 4.093, 3.662], [9.289, 6.51, 5.256], [5.196, 4.278, 0.435], [3.497, 7.69, 8.92], [9.349, 6.824, 1.767]], "O": [[4.645, 7.327, 4.633], [9.897, 8.684, 8.583], [7.179, 4.867, 7.751], [10.491, 2.437, 4.888], [2.747, 9.688, 8.516], [2.564, 3.132, 2.282], [9.391, 3.608, 9.965], [10.227, 8.509, 0.537], [6.837, 0.715, 5.269], [1.613, 8.203, 2.536], [9.477, 5.295, 3.426], [4.602, 5.182, 2.318], [3.837, 2.615, 10.333], [0.899, 5.073, 9.221], [2.645, 3.122, 4.913], [7.41, 4.099, 1.64], [7.43, 0.526, 2.797], [8.462, 1.497, 0.836], [2.043, 0.063, 5.57], [8.992, 6.352, 10.113], [10.573, 0.801, 7.088], [9.404, 0.089, 4.439], [6.937, 5.318, 4.195], [2.699, 0.382, 0.698], [6.256, 8.838, 3.123], [5.314, 2.901, 3.54], [7.945, 2.781, 4.185], [1.296, 2.8, 10.305], [8.469, 2.26, 7.694], [5.697, 0.954, 8.122], [7.362, 7.907, 5.684], [2.428, 5.508, 3.455], [5.434, 0.069, 1.034], [7.542, 7.529, 8.26], [10.27, 3.203, 1.94], [3.847, 10.171, 3.534], [4.679, 4.126, 8.223], [9.291, 8.07, 3.53], [4.84, 6.847, 7.276], [5.648, 2.988, 6.192], [10.548, 0.406, 9.873], [2.272, 8.259, 5.442], [7.958, 10.192, 7.077], [6.596, 2.939, 10.038], [7.849, 9.679, 0.003], [9.971, 8.443, 6.02], [9.684, 5.926, 7.422], [1.481, 7.196, 7.933], [4.361, 7.836, 1.716], [2.045, 7.808, 10.552], [0.705, 5.574, 5.475], [0.628, 3.303, 7.521], [7.229, 6.895, 1.667], [0.597, 5.726, 1.073], [0.36, 0.056, 2.367], [2.617, 4.945, 7.124], [4.353, 4.806, 5.102], [4.974, 9.479, 6.196], [5.068, 8.9, 9.573], [3.273, 5.327, 10.39], [3.031, 2.324, 7.478], [5.799, 5.978, 9.85]], "Sc": [[7.82, 9.373, 4.174], [2.671, 6.478, 1.585], [2.791, 6.276, 5.334], [9.552, 1.414, 2.66], [6.504, 2.818, 8.068]]}}, "run_times": ["melt and quench on the learned potential PET-MAD-S 1.6 (with VASP's single points, to correct its pressure), 6 runs (98 to 101 atoms): 8,162 to 8,562 s each on 4 vCPUs (AMD EPYC).", "r²SCAN+rVV10 relaxation in VASP, 6 runs (98 to 101 atoms): 876 to 6,736 s each on 16 vCPUs (AMD EPYC, Intel Xeon).", "r²SCAN response to a field in VASP, 4 runs (98 to 101 atoms): 1,085 to 3,129 s each on 16 vCPUs (AMD EPYC).", "r²SCAN+rVV10 force constants in VASP, 4 runs (98 to 101 atoms): 972 to 1,350 s each on 16 vCPUs (AMD EPYC, Intel Xeon).", "r²SCAN+rVV10 elastic constants in VASP, 6 runs (98 to 101 atoms): 835 to 2,836 s each on 16 vCPUs (AMD EPYC, Intel Xeon).", "HSE06 levels in VASP, 4 runs (98 to 101 atoms): 202 to 469 s each on 16 vCPUs (AMD EPYC, Intel Xeon).", "r²SCAN optical spectrum in VASP, 4 runs (98 to 101 atoms): 881 to 1,321 s each on 16 vCPUs (AMD EPYC, Intel Xeon)."]}